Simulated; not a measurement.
{"step": "RhH(CO)4* → Rh(CO)4* + H*", "covered_by": "O*, 8 in the cell, or 7.9 a nm²", "face": "Rh(111)", "about": "Part of a network of reactions for the thermal atomic layer deposition of Rh on itself. The slab was cut from the crystal at rev-vdW-DF2's lattice (a = 3.811 Å), and is 6.6 Å thick, with its lowest 50% of atoms held. In rev-vdW-DF2's tests of this slab with Cl, CO and an adatom, a finer k-mesh than the energies' moved an energy of adsorption by up to 0.01 eV (0.6%), a wider cell (where the site was the same) by 0.04 eV (2.1%), and more held layers by 0.06 eV (3.0%), where the percentages are of those energies' mean size. The clean slab has no moment in rev-vdW-DF2, but r²SCAN+rVV10 has a magnetic state that is 3 meV an atom lower, which isn't used.", "method": "Plane-wave PAW DFT in our DFT code. rev-vdW-DF2 made the structures and vibrations, from starts that learned potentials proposed, and r²SCAN+rVV10, optB88-vdW and RPBE are single points on those structures. optB88-vdW is close kin to rev-vdW-DF2, so their agreement shows little. RPBE has no dispersion, so it binds large fragments too weakly, to the slab and to each other. A star marks what is adsorbed. Energies are electronic, with no zero-point energy unless they say so. PET-MAD ran with D3 dispersion. The slab is Rh64, with its lowest 32 atoms held, in a cell of 1.01 nm² by 25 Å, with a dipole correction. Its k-mesh is 2×2 shifted for structures and 3×3 shifted for energies, which are extrapolated from a Gaussian smearing of 0.2 eV. Each energy had a search for lower electronic states. rev-vdW-DF2's also tested for a magnet, and the other methods have spin only where it found one. In a bond or a structure the slab's atoms are marked (s) and the layer's (l), and z is from the slab's highest atom under the layer alone. Atoms count as bonded within 1.22 times the sum of their covalent radii plus 0.1 Å, and hollows of different stacking aren't told apart. Wavenumbers are with the slab held still, so by the reduced mass the stretch of a bond to one of its atoms is too low, by up to about half where that atom is much the lighter. The layer is held still too, so the stretch of a heavy atom's bond to one of its light atoms can be several times too low. The layer's copies are spectators, and whatever the equation names is added to them. Every structure has that same count, which stay whole on the slab but are arranged anew, and its energy is taken against the layer alone, as its own search arranged it, which needn't be the lowest way. What is added can squeeze the spectators into the rest of a small cell, which can cost more than on a wide face at this coverage. Only a metal atom that is added, bare or in a complex, may bond to spectators, and not if one of its ligands is their like. Any other bond to one counts as another species, and so as another step. Whether such a layer would form, or last at a process's temperature, isn't tested here. Each reactant and product is at its lowest found, in a cell of its own with the whole layer. But RhH(CO)4* was sought by landing the free molecule, so a lower form may lie behind a barrier. A path may pass through such a form, and the values still count from the given one.", "the_layer_alone_in_rev-vdW-DF2": {"copies_by_their_bonds": {"O to 3 Rh": 8}}, "search": "The learned potential PET-MAD began 18 scans and 40 guesses with the bonds half made, tried tops in 64 further arrangements of the spectators, and refined the lowest. A further search put DFT's top on the clean face among the spectators. DFT tried only the lowest few paths, and a lower one may exist. Moves between sites, of the spectators too, are taken to be faster than the step.", "known_errors": ["Against 15 barriers of small molecules on Ru, Rh, Ir and NiAl, derived from measurements (three are those of functionals that match molecular beams, one of them RPBE), the mean absolute error was 0.41 eV (46% of the mean size) in rev-vdW-DF2, 0.50 (55%) in r²SCAN+rVV10, 0.35 (39%) in optB88-vdW and 0.16 (18%) in RPBE. On average rev-vdW-DF2 put the 7 from the gas 0.56 eV (77%) too low, the 5 splittings on the surface 0.29 eV (31%) too low and the 3 recombinations 0.28 eV (22%) too high. In rev-vdW-DF2, 29 differences between them of over 0.2 eV (0.87 on average) were 58% off, and 86% had the right sign. So rev-vdW-DF2 missed our pass mark (0.2 eV and 25%, with differences under 50% off and 85% right in sign). RPBE met it. Trends between faces are barely tested. No measured case had a halogen, a precursor or a large ligand, or was on Mo or a silicide.", "In all 26 whole reactions that were checked against tabulated enthalpies (of metal halides, carbonyls and RuO₄), all four methods put the way from the gaseous precursor to the film too far uphill, by a mean 1.6 to 1.9 eV a molecule (47% to 57% of the mean size). Their spread doesn't show this error, and how it's shared among the steps is unknown.", "That check is of clean faces. Among spectators only two values were checked, water's binding among O on Ru and CO's barrier to burning among O on Rh (with 0.44 of a layer, against the measured 0.5), and the mean absolute error was 0.18 eV (20% of the mean size) in rev-vdW-DF2, 0.33 (37%) in r²SCAN+rVV10, 0.18 (21%) in optB88-vdW and 0.27 (30%) in RPBE. These are too few for a pass.", "A lower arrangement may exist. A fragment that is no step's reactant has seldom had such a start.", "Of 161 random states and tops on covered faces, a search twice as long from another seed found one lower by over 0.1 eV for 29 (18%), by 1.12 eV at most, and only a higher one for 25. It found one for 1 of the 2 that had none.", "In 14 random cases with no spin in the narrower cells, VASP's r²SCAN+rVV10 gave the saddles' heights over their two ends within 0.008 eV of this program's on average (1.0% of their mean size), and 0.04 eV at worst."], "outcome": "The top is a saddle that was converged on DFT's forces, with a negative curvature along its mode. DFT relaxations from its two sides gave the structures before and after it. Those could stop at 0.05 eV/Å, so either may be a shelf and no true minimum. The saddle's mode hardly changes the reacting Rh–H distance, so it's mainly another motion, such as a turn, a slide or an approach to the slab.", "top_above_the_reactants_eV": {"covered": {"rev-vdW-DF2": 0.15, "r²SCAN+rVV10": 0.2, "optB88-vdW": 0.12, "RPBE": 0.17, "range": "0.08 eV, 50% of their mean size (0.08 eV without RPBE)"}, "clean": {"rev-vdW-DF2": 0.04, "r²SCAN+rVV10": 0.05, "optB88-vdW": 0.03, "RPBE": 0.05}}, "top_above_the_free_molecule_eV": {"covered": {"rev-vdW-DF2": -1.56, "r²SCAN+rVV10": -2.22, "optB88-vdW": -1.47, "RPBE": 0.55, "range": "2.77 eV, 191% of their mean size (0.75 eV without RPBE)", "signs": "differ, but only by RPBE's"}, "clean": {"rev-vdW-DF2": -3.7, "r²SCAN+rVV10": -4.35, "optB88-vdW": -3.6, "RPBE": -1.95}}, "rise_of_the_top_from_the_clean_face_eV": {"rev-vdW-DF2": 2.14, "r²SCAN+rVV10": 2.13, "optB88-vdW": 2.13, "RPBE": 2.51, "range": "0.38 eV, 17% of their mean size (0.01 eV without RPBE)", "signs": "agree"}, "entrance": "PET-MAD pressed the molecule through the layer onto the slab and lifted it off in several ways, and DFT relaxed only the highest point of the lowest one or two, with the height of its centre held and springs that keep its bonds from stretching far, which can raise it. A point whose layer then moved by over 0.8 Å is passed over, so the easiest way in may be lower. It lay 3.8 Å from the slab, and at -0.28 eV against the free molecule in rev-vdW-DF2. So no clear barrier over the gas was seen, but the potential may hide one further in.", "rates": {"about": "By transition-state theory, at kT/h over the highest in free energy of the top and the two sides, with no tunnelling, diffusion or count of equivalent paths. Where two fragments meet, a constant is per site, and is to be multiplied by both coverages. The adsorbate's atoms vibrate harmonically on a rigid slab, with imaginary modes and those under 50 cm⁻¹ raised to that, which understates the entropy of what is loosely bound. They leave out the layer's own vibrations and the entropy of its arrangements. The products apart have no energy here, so no rise to them is counted.", "°C": [200, 300, 400], "forward": {"rev-vdW-DF2_zero_point_change_to_the_top_eV": -0.1, "rev-vdW-DF2_prefactor_over_the_top_at_300_°C_per_s": "3.6e+13", "log10_rate_constant_per_s": {"rev-vdW-DF2": [12.8, 13.1, 13.1], "r²SCAN+rVV10": [12.3, 12.6, 12.8], "optB88-vdW": [13.0, 13.1, 13.1], "RPBE": [12.7, 13.0, 13.1], "range": [0.7, 0.5, 0.3], "range_without_RPBE": [0.7, 0.5, 0.3]}}, "from_the_gas": {"about": "Of an ideal gas that is trapped at every collision, and then either leaves or takes this step, on 15 sites a nm². It assumes a free way to where the path begins, which may be a ready hole in the layer, so the real chance may be orders of magnitude lower.", "collisions_per_site_and_s_at_10_Pa": [5500.0, 5000.0, 4600.0], "log10_chance_per_collision_if_the_way_in_is_free": {"rev-vdW-DF2": [0.0, 0.0, 0.0], "r²SCAN+rVV10": [0.0, 0.0, 0.0], "optB88-vdW": [0.0, 0.0, 0.0], "RPBE": [-12.1, -11.0, -10.2], "range": [12.1, 11.0, 10.2], "range_without_RPBE": [0.0, 0.0, 0.0]}}}, "in_rev-vdW-DF2": {"apart": {"RhH(CO)4*": "Rh to 3 Rh; C to 1 Rh (×2); C to 3 Rh; H to 3 Rh", "H*": "H to 3 Rh"}, "along_the_path": {"before": {"eV_against_the_top_on_the_structures_mesh": -0.02, "parting_Rh1–H10_Å": 1.98, "bonded": "Rh to 3 Rh; C to 1 Rh (×3); H to 3 Rh"}, "top": {"eV_against_the_top_on_the_structures_mesh": 0.0, "parting_Rh1–H10_Å": 2.0, "bonded": "Rh to 3 Rh; C to 1 Rh (×3); H to 2 Rh"}, "after": {"eV_against_the_top_on_the_structures_mesh": -0.25, "parting_Rh1–H10_Å": 2.62, "bonded": "Rh to 3 Rh; C to 1 Rh (×2); H to 3 Rh"}}, "at_the_top": {"bonds_to_the_slab_Å": {"Rh1–Rh(s)": [2.67, 2.72, 2.84], "C2–Rh(s)": [2.2], "C6–Rh(s)": [2.01], "C8–Rh(s)": [2.11], "H10–Rh(s)": [1.74, 1.83]}, "own_bonds_Å": {"Rh1–C2": 2.0, "C2–O3": 1.17, "Rh1–C4": 1.91, "C4–O5": 1.15, "Rh1–C6": 2.05, "C6–O7": 1.17, "Rh1–C8": 2.04, "C8–O9": 1.16, "Rh1–H10": 2.0}, "bader_charge_e": -0.21, "bader_charges_e": {"Rh1": 0.46, "C2": 0.87, "O3": -1.06, "C4": 1.03, "O5": -1.07, "C6": 0.9, "O7": -1.05, "C8": 0.88, "O9": -1.05}, "work_function_eV": {"the_layer_alone": 6.42, "with_it": 6.23}, "wavenumbers_cm-1": "210i 49 55 67 80 84 95 107 140 170 189 227 292 313 339 345 368 382 396 431 438 456 487 498 918 1248 1859 1863 1899 2062", "to_the_nearest_spectators_Å": ["H10–O(l) 2.55", "C8–O(l) 2.85", "O3–O(l) 2.92"], "structure_Å": "Rh1 0.00 0.00 2.24; C2 -2.00 -0.10 2.08; O3 -2.98 -0.13 2.70; C4 0.01 -0.09 4.15; O5 0.01 -0.12 5.29; C6 0.16 2.03 2.02; O7 0.22 2.89 2.81; C8 1.95 -0.60 2.12; O9 2.82 -0.97 2.80; H10 -0.22 -1.57 1.02; Rh(s) -1.38 -0.56 0.02; Rh(s) 0.11 1.78 0.03; Rh(s) 1.52 -0.57 0.05; Rh(s) 0.07 -2.87 -0.10; O(l) 1.39 -3.53 1.22; O(l) 4.12 0.97 1.17; O(l) -5.21 -1.24 1.16"}}, "notes": ["RhH(CO)4* is bound differently on the clean face (Rh to 3 Rh; C to 1 Rh (×3); H to 3 Rh), so the two faces' values are of unlike states.", "On the clean face, the Rh–H distance is already 2.10 Å in the minimum before the saddle, which is past what counts as a bond. ", "In RPBE the reactant lies above the free molecule at this structure, so barriers and rates from that state mean little there."], "doubts": ["Some of these results are doubtful; see the notes after them."], "notes_on_the_results": {"doubts": ["RhH(CO)4* has a ligand that touches its Rh only by another atom than the usual C, which is 2.78 Å away.", "In rev-vdW-DF2 4 of 9 starts of RhH(CO)4* didn't stay as they were. The lowest of those became RhH(CO)3* + CO*, 0.05 eV below the given state, which may be short-lived.", "On PET-MAD 10 of 56 starts of RhH(CO)4* broke up, so it may split where it reaches the slab, as most of those starts put it in a ready hole in the layer. Its state is only the lowest that stayed whole.", "RhH(CO)4* on the clean face is 0.26 eV higher in rev-vdW-DF2 in the lowest pose found with no bond past the usual limit.", "In rev-vdW-DF2 3 of 5 starts of RhH(CO)4* on the clean face didn't stay as they were. The lowest of those became RhH(CO)3* + CO*, 0.46 eV below the given state, which may be short-lived.", "On PET-MAD 87 of 112 starts of RhH(CO)4* on the clean face broke up, so it may split as it lands. Its state is only the lowest that stayed whole."]}, "run_times": ["a search for a fragment's layers with the learned potential PET-MAD (84 atoms): 712 s on 16 vCPUs (AMD EPYC).", "anneals by molecular dynamics, and relaxations with a learned potential, and not DFT (72 atoms): 113 s on one shared H100.", "relaxations with a learned potential, and not DFT (72 atoms): 1 s on one shared H100.", "rev-vdW-DF2 relaxation of a slab in our DFT code, 5 runs (72 atoms): 29 to 115 s each on 16 vCPUs (AMD EPYC, Intel Xeon).", "rev-vdW-DF2 single point on a slab in our DFT code, with a search for lower electronic states, 4 runs (72 to 82 atoms): 44 to 364 s each on 16 vCPUs (AMD EPYC, Intel Xeon).", "a search for a fragment's poses with the learned potential PET-MAD (74 atoms): 1,387 s on 16 vCPUs (AMD EPYC).", "a search for a step's saddles with the learned potential PET-MAD, 3 runs (74 to 82 atoms): 500 to 2,003 s each on 16 vCPUs (AMD EPYC).", "a search for a fragment's poses among spectators with the learned potential PET-MAD (82 atoms): 809 s on 16 vCPUs (AMD EPYC).", "rev-vdW-DF2 search for a saddle and its ends in our DFT code, with the learned potential PET-MAD choosing the steps, 2 runs (82 atoms): 445 to 988 s each on 16 vCPUs (AMD EPYC, Intel Xeon).", "r²SCAN+rVV10 single point on a slab in our DFT code, with a search for lower electronic states, 2 runs (72 to 82 atoms): 417 to 560 s each on 16 vCPUs (Intel Xeon).", "optB88-vdW single point on a slab in our DFT code, with a search for lower electronic states, 2 runs (72 to 82 atoms): 43 to 57 s each on 16 vCPUs (AMD EPYC, Intel Xeon).", "RPBE single point on a slab in our DFT code, with a search for lower electronic states, 2 runs (72 to 82 atoms): 35 to 50 s each on 16 vCPUs (AMD EPYC).", "rev-vdW-DF2 force constants of an adsorbate by finite differences in our DFT code, 2 runs (82 atoms): 702 to 892 s each on 16 vCPUs (Intel Xeon)."]}